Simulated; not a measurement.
{"formula": "ScMgIn", "space_group": "P3m1", "property": "optical response and colour of a metal", "method": {"name": "r²SCAN", "program": "dft", "known_error": "In our tests on 21 metals, its reflectance near 633 nm missed the measured one by 4 percentage points in the median, but by 19 to 28 in copper, TiN and AuAl₂, and in an earlier test by 38 in VN."}, "notes": ["The spectrum is that of independent particles, without local fields or spin–orbit coupling. The free electrons' damping isn't calculated, but taken as 0.1 eV. The transitions between bands are smeared by 0.1 eV, and their lifetimes, which would smooth peaks and dips, are left out.", "A reflectance is a flat surface's at normal incidence, and the colour is that of its mirror reflection in daylight. They and ε are means over polarisations. The film is free-standing and has that mean ε, and the sunlight is AM1.5G. The sphere is far smaller than the wavelength, and a value for a range is a mean over photon energy.", "The lowest plasmon is taken as the first energy at which ε₁ rises through zero with an ε₂ under 2, or under 5 if that zero is sharp. The strongest peak of energy loss can lie far higher. Over 8 eV ε₁ often grazes zero, so the plasmon can be many eV wide, and another zero could have counted. Its energy hasn't been tested against measurement."], "structure": {"cell": {"a": 4.949, "c": 6.263}, "sites": [["Sc", "1a", 0, 0, 0], ["Sc", "1b", "1/3", "2/3", 0.3207], ["Mg", "1a", 0, 0, 0.5017], ["Mg", "1c", "2/3", "1/3", 0.6854], ["In", "1b", "1/3", "2/3", 0.8084], ["In", "1c", "2/3", "1/3", 0.1988]], "relaxed_in": "r²SCAN", "starting_structure": "a calculated one from the Alexandria database"}, "values": {"unscreened_plasma_energy_of_free_electrons_eV": 3.22, "polarisation_of_plasmon_and_onset": "none, as they are those of the mean ε", "lowest_plasmon_eV": 12.32, "interband_onset_eV": null, "reflectance_percent": {"450 nm": 54, "550 nm": 56, "633 nm": 55, "650 nm": 55}, "permittivity_at_633_nm": {"ε1": 0.22, "ε2": 22}, "interband_ε2": {"0.5 eV": 52, "0.75 eV": 52, "1 eV": 35, "1.25 eV": 31, "1.5 eV": 24, "2 eV": 21, "3 eV": 14, "5 eV": 6.8}, "colour_CIELAB": {"L*": 79, "a*": -2, "b*": 1, "C*": 2}, "sunlight_absorbed_by_an_opaque_piece_percent": 42, "daylight_through_a_10_nm_film_percent": 21, "width_of_hyperbolic_range_eV": 0.0, "absorption_of_a_small_sphere_in_water_um2_per_um3": {"400 to 700 nm": 15, "700 to 1350 nm": 5.2}, "mean_interband_ε2_from_800_to_2500_nm": 39}, "ground_state": {"method": "r²SCAN", "program": "dft", "energy_above_hull_meV_per_atom": 42, "magnetic_order": "none"}, "notes_on_the_results": {"notes": ["The mean ε₁ first rises through zero at 0.50 eV, but with an ε₂ of 60 that is too damped to count as a plasmon. The lowest zero that is sharp, or has little loss, is the plasmon at 12.32 eV.", "The mean ε₂ of the transitions between bands is already over 1 at 0.3 eV, the lowest energy that is looked at, so no onset is given. A clear window, in which it stays under 1 just above the plasmon, is looked for only where the plasmon lies under 5 eV.", "The absorption of a small sphere of it in water has no strong, clear peak between 0.5 and 5 eV, but rises to 73 μm² per μm³ by 5 eV. The sphere's plasmon needs ε₁ near −3.5 and a small ε₂.", "From 0.43 eV to 1.24 eV, ε₁ is negative for one polarisation and positive for another, and that is the widest of several such stretches. But to count as hyperbolic it has to be larger in size than ε₂ in both, and no such range is 0.05 eV wide. Within that stretch it comes nearest at 0.78 eV, where ε is −10 + 48i across c and 13 + 58i along c.", "The remaining notes are on the crystal's structure and ground state.", "Another structure of this formula, one from Alexandria in space group P6_3/mmc, lies 38 meV per atom below the crystal."]}, "run_times": {"this_property": ["r²SCAN single point with independent-particle optics (6 atoms, 525 k-points, 83 bands, k·p interpolation between the k-points): 90 s on 4 vCPUs (Intel Xeon)."]}}